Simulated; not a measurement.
{"reaction": "WF5Br → WF5 + Br", "what": "Loss of Br from bromopentafluorotungsten as a radical, in the gas", "about": "Each species is calculated as one uncharged molecule in vacuum, in its lowest form found, whatever its form in a real solid, liquid or vapour. Molecules are chosen to fill series, and some have never been made.", "series": ["Loss of X from WF5X as a radical, in the gas", "Loss of Br from WBrZ5 as a radical, in the gas"], "method": {"program": "The DFT code, in Gaussian basis sets, with all electrons and scalar relativity (X2C).", "structures": "Shapes, conformers and spins were searched with the learned potential OrbMol-v2. The lowest few of each spin were then relaxed in PBE0-D3(BJ), which also gave the harmonic vibrations. That used x2c-TZVPPall on C and H, and the energies' basis on other atoms.", "energies": "Single points on those structures, each with a search for lower electronic states, in x2c-TZVPPall (quadruple zeta from K on) with added diffuse functions, and with no counterpoise correction. Open shells are unrestricted, and so is a singlet where that lowers it. Each species has the spin that is lowest in ωB97M-V, which is the main method. ωB97M(2) is a double hybrid. Its second-order term can fail badly for a partly filled d shell, above all in the first row.", "CCSD(T)": "On restricted Hartree–Fock orbitals, in x2c-TZVPPall, plus MP2's change on going to x2c-QZVPPall with added diffuse functions. Hf to Hg instead have cc-pwCVTZ-PP and cc-pwCVQZ-PP, with core potentials. The valence is correlated, with any shells just under it, and the rest is frozen. It isn't extrapolated to a complete basis.", "thermal_terms": "An ideal gas at 1 bar, of rigid rotors with PBE0-D3(BJ)'s unscaled harmonic vibrations. The entropy of modes under about 100 cm⁻¹ is damped by Grimme's formula. Only one conformer counts, so entropies and free energies of floppy molecules are rough. All the methods share these terms, and the spin–orbit shift.", "charges_and_bond_orders": "Intrinsic charges and spin populations come from the DFT code's own form of intrinsic atomic orbitals, and bond orders are Wiberg–Mayer indices in similar orbitals.", "spin_orbit_coupling": "Its shift is that of self-consistent two-component PBE0, in a triple-zeta basis with spin–orbit core potentials on heavy atoms. A light degenerate radical has its first-order lowering instead, and a free F, Cl or Br atom has its hydride's shift plus that lowering (an atom's from the DFT code's built-in PBE atom)."}, "check_against_measurements": "On 30 measured transition metals' bond enthalpies (nearly all to F, Cl or methyl, and none of them to Zr or Hf), ωB97M-V is off by a mean of 18 kJ/mol (4.8%), and passes the marks that were set beforehand. Its changes between like molecules are 23% off, and 47 of the 49 clear ones have the right sign. The other methods' mean errors are PBE0-D3(BJ) 3.7%, r²SCAN-D4 6.2%, ωB97M(2) 5.3%, CCSD(T) 3.8% on 25. CCSD(T)'s leaves out 1 case with a free Cu atom or opposed spins, withheld by a rule made after this check showed that such values can be far off.", "check_of_the_search": "Of 139 random reactions that were searched again, with 2.5 times the effort and other random starts, 0 of 263 species and 2 of 32 saddles came out over 4 kJ/mol lower. The largest fall in a barrier was 41 kJ/mol (13%). The reaction enthalpies moved by a mean of 0.1 kJ/mol (0.04%). That leaves out 1 whose repeat hadn't ended.", "products_less_reactants": {"enthalpy_at_298_K_kJ_per_mol": {"ωB97M-V": 223.9, "PBE0-D3(BJ)": 252.2, "r²SCAN-D4": 289.7, "ωB97M(2)": 253.0, "CCSD(T)": 247.6}, "agreement": "The 5 values agree on its sign. They span 66 kJ/mol, or 29% of ωB97M-V's.", "its_parts_kJ_per_mol": {"ωB97M-V electronic energy": 249.0, "spin–orbit shift": -22.4, "PBE0-D3(BJ) zero-point energy": -5.9, "heating to 298 K": 3.2}, "PBE0-D3(BJ)_entropy_at_298_K_J_per_mol_K": 159, "ωB97M-V_Gibbs_energy_at_1_bar_kJ_per_mol": {"298 K": 177, "500 K": 145, "700 K": 114}, "D3(BJ)_dispersion's_part_of_PBE0's_value_kJ_per_mol": 7.4}, "the_broken_bond_in_PBE0-D3(BJ)": {"ligand": "Br", "distances_Å": {"W–Br": 2.411}, "bond_order": 1.05, "relaxed_force_constant_N_per_m": 241, "ligand's_intrinsic_charge_e": -0.2, "ligand's_Bader_charge_e": -0.38, "electronic_energy_to_part_the_unrelaxed_fragments_kJ_per_mol": 378, "their_relaxation_afterwards_kJ_per_mol": {"the rest": -101, "the ligand": 0}}, "ceilings_on_the_rate": {"method": "A rough ceiling, as no path was searched: the equilibrium constant, times the rate at which the two products would rejoin if every collision of hard spheres 5 Å across did so, and at most kT/h. A barrier to rejoining, a change of spin or the need to line up makes the real rate lower, perhaps by powers of ten. It's the forward rate alone, in the high-pressure limit, so a small molecule at a reactor's pressure can be far slower, and a surface far faster. The rates aren't checked against measurements, and an error of 10 kJ/mol changes one 8-fold at 300 °C. The methods share their entropies, whose error can be tenfold too, and isn't in the spread.", "200 °C": {"log10_of_the_rate_per_s": {"ωB97M-V": -6.8, "PBE0-D3(BJ)": -9.9, "r²SCAN-D4": -14.0, "ωB97M(2)": -10.0, "CCSD(T)": -9.4}, "spread_across_methods_in_powers_of_ten": 7.3, "in_ωB97M-V": {"set_by": "the products' parting", "ΔH_kJ_per_mol": 224, "log10_of_the_prefactor_of_exp(−ΔH/RT)_per_s": 17.9}}, "300 °C": {"log10_of_the_rate_per_s": {"ωB97M-V": -2.5, "PBE0-D3(BJ)": -5.1, "r²SCAN-D4": -8.5, "ωB97M(2)": -5.2, "CCSD(T)": -4.7}, "spread_across_methods_in_powers_of_ten": 6.0, "in_ωB97M-V": {"set_by": "the products' parting", "ΔH_kJ_per_mol": 223, "log10_of_the_prefactor_of_exp(−ΔH/RT)_per_s": 17.8}}, "400 °C": {"log10_of_the_rate_per_s": {"ωB97M-V": 0.4, "PBE0-D3(BJ)": -1.8, "r²SCAN-D4": -4.7, "ωB97M(2)": -1.8, "CCSD(T)": -1.4}, "spread_across_methods_in_powers_of_ten": 5.1, "in_ωB97M-V": {"set_by": "the products' parting", "ΔH_kJ_per_mol": 223, "log10_of_the_prefactor_of_exp(−ΔH/RT)_per_s": 17.8}}}, "species": [{"species": "WF5Br", "name": "bromopentafluorotungsten", "formula": "BrF5W", "spin": "singlet", "starts_relaxed": {"by the learned potential": 16, "by DFT, until clearly higher": 3}, "in_PBE0-D3(BJ)": {"bonds_to_the_centre": [{"ligand": "F", "count": 5, "distances_Å": {"W–F": 1.834}, "bond_order": 0.82, "relaxed_force_constant_N_per_m": 499, "ligand's_intrinsic_charge_e": -0.41}, {"ligand": "Br", "count": 1, "distances_Å": {"W–Br": 2.411}, "bond_order": 1.05, "relaxed_force_constant_N_per_m": 241, "ligand's_intrinsic_charge_e": -0.2}], "angles_degrees": {"Br–W–F": [92, 180], "F–W–F": [88, 90, 177]}, "centre's_charge_e": {"intrinsic": 2.26, "Bader": 3.36}, "dipole_moment_D": 1.25, "highest_filled_level_eV": -9.75, "orbital_gap_eV": 5.03, "zero_point_energy_kJ_per_mol": 33.8, "entropy_at_298_K_J_per_mol_K": 390, "strongest_harmonic_infrared_bands_[cm⁻¹,km/mol]": [[272, 87], [292, 23], [670, 128], [706, 496], [750, 98]], "atoms_Å": "W 0.000 0.000 0.000; F -1.228 -1.312 -0.367; F 1.241 -0.872 -1.032; F 1.258 1.258 0.448; F -1.210 0.817 1.111; F 0.564 -1.003 1.438; Br -0.741 1.313 -1.881"}}, {"species": "WF5", "name": "tungsten pentafluoride", "formula": "F5W", "spin": "doublet", "⟨S²⟩_in_ωB97M-V": 0.752, "starts_relaxed": {"by the learned potential": 16, "by DFT, until clearly higher": 5}, "in_PBE0-D3(BJ)": {"bonds_to_the_centre": [{"ligand": "F", "count": 2, "distances_Å": {"W–F": 1.826}, "bond_order": 0.88, "relaxed_force_constant_N_per_m": 272, "ligand's_intrinsic_charge_e": -0.42}, {"ligand": "F", "count": 2, "distances_Å": {"W–F": 1.882}, "bond_order": 0.73, "relaxed_force_constant_N_per_m": 450, "ligand's_intrinsic_charge_e": -0.5}, {"ligand": "F", "count": 1, "distances_Å": {"W–F": 1.805}, "bond_order": 0.89, "relaxed_force_constant_N_per_m": 545, "ligand's_intrinsic_charge_e": -0.4}], "angles_degrees": {"F–W–F": [90, 109, 125, 126, 179]}, "centre's_charge_e": {"intrinsic": 2.25, "Bader": 3.08}, "centre's_intrinsic_spin_population": 0.84, "dipole_moment_D": 0.73, "highest_filled_level_eV": -6.92, "orbital_gap_eV": 3.11, "zero_point_energy_kJ_per_mol": 27.9, "entropy_at_298_K_J_per_mol_K": 373, "strongest_harmonic_infrared_bands_[cm⁻¹,km/mol]": [[194, 22], [647, 177], [663, 285], [748, 157], [760, 21]], "atoms_Å": "W 0.000 0.000 0.000; F -0.777 -0.632 -1.526; F -0.736 -1.440 0.963; F 1.660 -0.736 0.181; F 0.746 1.425 -0.978; F -0.762 1.170 1.144"}}, {"species": "Br", "name": "bromine atom", "formula": "Br", "smiles": "[Br]", "spin": "doublet", "⟨S²⟩_in_ωB97M-V": 0.752}], "run_times": ["search over shapes, conformers and spins, with the learned potential OrbMol-v2, 2 runs (6 to 7 atoms): 17 to 25 s each on 4 vCPUs (AMD EPYC).", "PBE0-D3(BJ) relaxations and vibrations, in the DFT code (7 atoms): 560 s on 8 vCPUs (Intel Xeon).", "single points in four functionals, with PBE0's charges and bond orders, in the DFT code (7 atoms): 86 s on 8 vCPUs (AMD EPYC).", "PBE0-D3(BJ) relaxations and vibrations, in the DFT code, 2 runs (1 to 6 atoms): 7 to 1,628 s each on 4 vCPUs (AMD EPYC, Intel Xeon).", "single points in four functionals, with PBE0's charges and bond orders, in the DFT code, 2 runs (1 to 6 atoms): 12 to 118 s each on 4 vCPUs (AMD EPYC, Intel Xeon).", "PBE0 single points without and with spin–orbit coupling, in the DFT code, 3 runs (2 to 7 atoms): 3 to 35 s each on 4 vCPUs (AMD EPYC).", "CCSD(T) in a triple-zeta basis, and MP2 in a quadruple-zeta one, in the DFT code, 2 runs (6 to 7 atoms): 156 to 285 s each on 16 vCPUs (AMD EPYC).", "CCSD(T) in a triple-zeta basis, and MP2 in a quadruple-zeta one, in the DFT code (1 atoms): 4 s on 4 vCPUs (AMD EPYC).", "PBE0-D3(BJ) single points of the two unrelaxed fragments, in the DFT code (6 atoms): 24 s on 4 vCPUs (AMD EPYC)."]}